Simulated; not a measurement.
{"formula": "Nb3Si2", "space_group": "P4/mbm", "property": "dilute substitutional solute", "of": {"solute": "P"}, "method": {"name": "r²SCAN supercell, relaxed in a fixed cell and corrected for its strain", "program": "dft", "known_error": "In pure non-magnetic metals, plain r²SCAN missed 22 measured heats of solution by 0.13 eV on average and up to 0.5, 32 changes of volume by 0.6 Å³ and up to 3.8, with transition metals' the worst, and 18 bindings with a vacancy by 0.07 eV and up to 0.2, and all three heats at saturation were 0.3 to 0.7 eV too high; no compound was checked."}, "notes": ["One atom of P took the place of one of Si or Nb in a supercell of 60 atoms that repeats every 9.5 Å, and the atoms were relaxed in the fixed cell. Each of three unlike sites was calculated.", "An element's sites are numbered in the order in which the structure lists them."], "values": {"replaces": "Si", "heat_of_solution_from_its_element_eV": -0.53, "chemical_potential_of_the_replaced_atom_for_that_heat_from_its_element_eV": -0.3, "heat_of_solution_at_saturation_eV": 0.68, "change_of_volume_Å3_per_solute_atom": -1.7}, "structure": {"cell": {"a": 6.732, "c": 3.502}, "sites": [["Nb", "2a", 0, 0, 0], ["Nb", "4h", 0.1718, 0.6718, 0.5], ["Si", "4g", 0.3729, 0.8729, 0]], "relaxed_in": "r²SCAN", "starting_structure": "a calculated one from the Materials Project"}, "ground_state": {"method": "r²SCAN", "program": "dft", "energy_above_hull_meV_per_atom": 16, "magnetic_order": "none"}, "notes_on_the_results": {"notes": ["Its heat of solution on Si is −0.53 eV, counted from black P (space group Cmce; measured enthalpies usually start from red P or else from white P, which lies higher), so dissolving it gives off heat. That is for the growth of the host that favours the solute most, with a chemical potential, counted from the element at 0 K, of −0.30 eV for Si, in equilibrium with solid NbSi₂ from the Materials Project and solid Nb₅Si₃ from the Materials Project. The heat would be 0.94 eV on Nb1 and 1.68 eV on Nb2, in the growth that favours each. At saturation the heat on Si is 0.68 eV, with chemical potentials, counted from the elements at 0 K, of −1.22 eV for P and −0.30 eV for Si, in equilibrium with solid NbSi₂ from the Materials Project, solid Nb₅Si₃ from the Materials Project and solid NbP from the Materials Project. The higher the heat at saturation, the less dissolves.", "With the P on Si, relaxing moves the nearest atoms: 1 Si by 0.02 Å outwards; 8 Nb by 0.02 Å inwards. The P ends 0.02 Å off the site, and as nearest neighbours has 1 Si at 2.47 Å and 8 Nb at 2.56 to 2.67 Å. By the cell's stress and the host's bulk modulus, each atom of P would shrink the crystal by 1.7 Å³, or 10% of a mean atom's volume. This state has no moments, and no run started with one on the solute.", "On Nb1 the P would change the volume by +2.1 Å³, ends 1.27 Å off the site, and has 5 Nb at 2.42 to 2.53 Å. On Nb2 it would change the volume by +2.3 Å³, ends 0.93 Å off the site, and has 3 Nb at 2.43 to 2.82 Å and 4 Si at 2.45 to 2.62 Å.", "No site between the atoms was calculated. Each cell was relaxed again after the P had been pushed 0.3 Å off its place, so that no symmetry could hold it. That lowered the cell's energy by 1.08 eV for the lone P on Nb1 and 0.50 eV for the lone P on Nb2, and the results above are for those forms. A lower form may still have been missed. Zero-point motion and the entropy of vibrations are left out."]}, "run_times": {"this_property": ["Choice of a supercell: 3 s on 16 vCPUs (AMD EPYC).", "r²SCAN single point (10 atoms, 900 k-points): 17 s on 4 vCPUs (AMD EPYC).", "r²SCAN single point, 2 runs (10 atoms, 900 k-points): 18 to 19 s each on 4 vCPUs (AMD EPYC).", "r²SCAN single point, 10 runs (60 atoms): from 24 s (3×3×3 k-mesh, spin-polarised) to 2.8 min (150 k-points) on 16 vCPUs (AMD EPYC), summing to 13 min.", "r²SCAN relaxation in a fixed cell, 11 runs (60 atoms, 3×3×3 k-mesh): from 19 s (5 steps) to 2.0 min (10 steps) on 16 vCPUs (AMD EPYC), summing to 9.3 min.", "Together these used 6.0 vCPU-hours.", "Its runs, timed or not, include those on the perfect crystal, but not any shared ones behind its elements' energies and its competing phases."]}}